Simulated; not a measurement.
{"formula": "SnTeS4", "space_group": "P2/m", "property": "band gap", "method": {"name": "HSE06, without phonons or spin–orbit coupling, but for the values that name the coupling", "program": "dft", "known_error": "In our tests on 150 semiconductors to which it gave 1 to 4 eV, HSE06 missed the measured gap by 0.3 eV on average, and was up to about 1 eV too narrow in ionic ones."}, "notes": ["HSE06's band edges were sought on its k-mesh, at points where the ground state's bands lie at or near their edges, and where its own levels pointed to a narrower gap. So a place that symmetry doesn't fix is usually taken from those bands, and is only rough.", "The change that spin–orbit coupling makes to the gap is from HSE06 made self-consistent with it.", "Coordinates of k are in the reciprocal axes of the conventional cell."], "caution": "The crystal's structure or ground state is in some doubt; see the notes after the results.", "structure": {"cell": {"a": 6.479, "b": 3.724, "c": 5.955, "beta": 89.96}, "sites": [["Sn", "1a", 0, 0, 0], ["Te", "1e", 0.5, 0.5, 0], ["S", "2m", 0.3214, 0, 0.2562], ["S", "2n", 0.1561, 0.5, 0.7513]], "relaxed_in": "r²SCAN+rVV10", "starting_structure": "a calculated one from the Open Quantum Materials Database"}, "values": {"band_gap_eV": 1.28, "gap_type": "indirect", "valence_top_at": "near k = (0.39, 0.15, 0.32)", "conduction_bottom_at": "near k = (0.48, 0.5, −0.29)", "least_direct_gap_eV": 1.68, "least_direct_gap_at": "zone-boundary point k = (0.5, 0, 0)", "band_gap_with_spin_orbit_eV": 1.28, "least_direct_gap_with_spin_orbit_eV": 1.62}, "ground_state": {"method": "r²SCAN+rVV10", "program": "dft", "energy_above_hull_meV_per_atom": 57, "band_gap_eV": 0.87, "band_gap_with_spin_orbit_eV": 0.86, "magnetic_order": "none"}, "notes_on_the_results": {"notes": ["The remaining notes are on the crystal's structure and ground state.", "The crystal's relaxation moved far from the starting structure."]}, "run_times": {"this_property": ["HSE06 single point with band energies, 2 runs (6 atoms): 8 s (45 k-points, bands at 4 k-points) and 14 s (108 k-points, bands at 12 k-points) on 16 vCPUs (AMD EPYC).", "HSE06+SOC single point with band energies (6 atoms, 45 k-points, bands at 4 k-points): 40 s on 16 vCPUs (AMD EPYC).", "Together these used 17 vCPU-minutes."]}}